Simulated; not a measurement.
{"formula": "KTl2InF6", "space_group": "P2_1/c", "property": "relaxed structure and formation energy", "method": {"name": "r²SCAN", "program": "our DFT code", "known_error": "On oxides and halides in our tests, it missed measured formation enthalpies by 0.07 eV per atom and volumes by 1% on average. Its competing phases and elements may have used any of our builds. Put on one zero, their energies agreed within 0.13 meV per atom in nine of ten, but about one magnetic run in fifty ended in another state."}, "notes": ["A learned potential took the relaxation's first steps, and DFT finished it. No distortion of lower symmetry was looked for, except any that an order of spins or orbitals brings, so the crystal may be unstable against one.", "The values with spin–orbit coupling rest on a further run, with no atom moved. All the others leave it out. In our tests on six compounds, our DFT code and VASP differed by 0.01 eV per atom on average in the coupling's effect on the formation energy.", "The hull is built from a list of measured and predicted phases of these elements, in the same method. Most of those were relaxed by a learned potential and then loosely by DFT, which in a few left the potential's cell as it was.", "Without spin–orbit coupling, which lowers free atoms of Tl, Pb, Bi and Po, the cohesive energy is too high.", "A label such as F1 counts that element's sites, in the structure's order.", "The formation energy is relative to bcc K, hcp Tl, tetragonal In and F₂ molecules.", "Our list of phases has no other structure of this formula, so none was compared.", "Without spin–orbit coupling, the gap in r²SCAN of a halide of Tl or Pb is typically about 10% too narrow.", "With spin–orbit coupling a gap in r²SCAN is usually too narrow, so it needn't be nearer the real one than the gap without."], "structure": {"cell": {"a": 6.169, "b": 6.676, "c": 10.979, "beta": 124.14}, "sites": [["K", "2a", 0, 0, 0], ["Tl", "4e", 0.2287, 0.042, 0.7382], ["In", "2d", 0.5, 0, 0.5], ["F", "4e", 0.1989, 0.1691, 0.4827], ["F", "4e", 0.2577, 0.751, 0.4423], ["F", "4e", 0.3503, 0.0522, 0.2787]], "relaxed_in": "r²SCAN", "before_relaxation": {"source": "a calculated one from the Alexandria database", "space_group": "P2_1/c", "cell": {"a": 6.417, "b": 6.667, "c": 11.209, "beta": 124.82}, "sites": [["K", "2a", 0, 0, 0], ["Tl", "4e", 0.2345, 0.0399, 0.7452], ["In", "2d", 0.5, 0, 0.5], ["F", "4e", 0.1949, 0.1773, 0.4638], ["F", "4e", 0.2655, 0.7428, 0.4416], ["F", "4e", 0.3707, 0.0433, 0.2802]]}}, "values": {"formation_energy_eV_per_atom": -2.54, "energy_above_hull_meV_per_atom": 0, "cohesive_energy_eV_per_atom": 3.81, "band_gap_eV": 4.7, "gap_is_direct": true, "least_direct_gap_eV": 4.7, "density_g_per_cm3": 6.0, "volume_Å3_per_atom": 18.71, "magnetic_order": "none", "formation_energy_with_spin_orbit_eV_per_atom": -2.5, "band_gap_with_spin_orbit_eV": 4.52, "least_direct_gap_with_spin_orbit_eV": 4.52, "dimensions_of_bonding": 3, "is_polar": false, "nearest_neighbours_Å": {"In–F": 2.08, "K–F": 2.59, "Tl–F": 2.77}, "neighbours": {"K": "6 F (2 at 2.59, 2 at 2.60 and 2 at 2.62 Å) [KF₆ octahedron, angles 81 to 99°]", "Tl": "6 F at 2.77 to 2.90 Å [2 more F at 3.39 to 3.44 Å]", "In": "6 F (2 at 2.08 and 4 at 2.09 Å) [InF₆ octahedron]", "F1": "1 In at 2.09 Å, 1 K at 2.59 Å and 2 Tl at 2.77 and 2.84 Å", "F2": "1 In at 2.08 Å, 1 K at 2.62 Å and 2 Tl at 2.86 and 2.90 Å", "F3": "1 In at 2.09 Å, 1 K at 2.60 Å and 2 Tl at 2.78 Å"}, "shortest_distances_of_other_pairs_Å": {"Tl–In": 3.73, "K–Tl": 3.75}, "lowest_mixture_of_other_formulas": [{"formula": "Tl2InF5", "space_group": "C2/c", "share_of_atoms": 0.533, "formation_energy_eV_per_atom": -2.404, "structure_is_by_analogy": true}, {"formula": "K3InF6", "space_group": "P2_1/c", "share_of_atoms": 0.333, "formation_energy_eV_per_atom": -2.995, "structure_is_from": "OQMD"}, {"formula": "TlF", "space_group": "Pbcm", "share_of_atoms": 0.133, "formation_energy_eV_per_atom": -1.882, "structure_is_from": "the Materials Project"}], "energy_above_that_mixture_meV_per_atom": -8}, "notes_on_the_results": {"notes": ["Through its 6 F, Tl shares edges with 1 Tl and 2 In, and corners with 4 Tl (Tl–F–Tl 102 to 113°) and 2 In. Through its 6 F, In shares edges with 4 Tl, and corners with 4 Tl. That count leaves out K.", "No moments survive from a start with parallel spins.", "The band gap is direct, at Γ."]}, "run_times": {"relaxation_and_ground_state": ["The learned potential PET-MAD, first guess at the structure, which DFT may not use (20 atoms): 12 s on 4 vCPUs (AMD EPYC).", "Our DFT code, r²SCAN single point, 2 runs (20 atoms, 24 k-points): 10 s and 18 s (spin-polarised) on 4 vCPUs (Intel Xeon).", "Our DFT code, r²SCAN single point (20 atoms, 96 k-points): 8 s on 16 vCPUs (Intel Xeon).", "Our DFT code, r²SCAN relaxation (20 atoms, 24 k-points, 8 steps): 14 s on 16 vCPUs (Intel Xeon).", "Our DFT code, r²SCAN single point with band energies (20 atoms, 24 k-points, bands at 84 k-points): 16 s on 16 vCPUs (Intel Xeon).", "Our DFT code, r²SCAN single point with band energies (20 atoms, 24 k-points, bands at 20 k-points): 17 s on 4 vCPUs (Intel Xeon).", "Our DFT code, r²SCAN+SOC single point with band energies, 2 runs (20 atoms, 24 k-points): 28 s (bands at 12 k-points) and 60 s (with a search for the band edges over many further k-points) on 16 vCPUs (Intel Xeon).", "Together these used 37 vCPU-minutes."]}}